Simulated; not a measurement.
{"formula": "Na3BiPu2Se6", "space_group": "C2/m", "property": "band gap", "method": {"name": "HSE06, without phonons or spin–orbit coupling", "program": "dft", "known_error": "We have no test on such magnets, and in our tests on four magnetic dioxides of actinides HSE06 missed the measured gap by 0.3 eV on average."}, "notes": ["Whether the gap is direct is judged in the zone of the magnetic cell, which is 4 times as large as the crystal's primitive cell and folds its bands.", "Spin–orbit coupling, which is left out, splits a partly filled f shell, and may change this gap markedly.", "The remaining notes are on the crystal's structure and ground state.", "A partly filled 5f shell has several states in r²SCAN, and a calculation can end in one that is up to 0.1 eV per atom above the lowest, with another gap and another ranking of the magnetic orders.", "r²SCAN puts the filled 5f levels of plutonium too high and the empty ones too low, so the real gap may be much wider than r²SCAN's.", "r²SCAN+rVV10 can choose the wrong magnetic order, or give one to a crystal that really has none."], "caution": "The crystal's structure or ground state is in some doubt; see the notes after the results.", "structure": {"cell": {"a": 7.309, "b": 12.652, "c": 7.273, "beta": 109.51}, "sites": [["Na", "2a", 0, 0, 0], ["Na", "4g", 0, 0.3365, 0], ["Bi", "2d", 0, 0.5, 0.5], ["Pu", "4h", 0, 0.1671, 0.5], ["Se", "4i", 0.2443, 0, 0.738], ["Se", "8j", 0.2473, 0.3328, 0.7389]], "relaxed_in": "r²SCAN+rVV10", "starting_structure": "a calculated one from the Alexandria database"}, "values": {"band_gap_eV": 2.67, "gap_type": "direct", "least_direct_gap_eV": 2.67, "band_gap_with_spin_orbit_eV": null}, "ground_state": {"method": "r²SCAN+rVV10", "program": "dft", "energy_above_hull_meV_per_atom": 0, "band_gap_eV": 0.85, "band_gap_with_spin_orbit_eV": 0.66, "magnetic_order": "antiferromagnetic"}, "notes_on_the_results": {"notes": ["HSE06 with spin–orbit coupling isn't set up here for magnets. The change that the coupling makes in r²SCAN+rVV10 would leave a gap of 2.48 eV, but what it does to this partly filled shell there needn't hold in HSE06.", "The remaining notes are on the crystal's structure and ground state.", "The ground state's moments on plutonium are the spins alone, without the orbital moments that spin–orbit coupling brings. The real moments on plutonium, and their order, may be quite different, or they may vanish.", "In its magnetic order, a distortion shifts atoms by up to 0.01 Å, which is averaged out in the structure that is given.", "The ground state's band edges weren't searched for again with spin–orbit coupling, so its gap with that may be too wide."]}, "run_times": {"this_property": ["HSE06 single point with band energies, 2 runs (48 atoms, 4 k-points, bands at 2 k-points, spin-polarised): 84 min to 4.0 h each on 32 vCPUs (Intel Xeon).", "PBEsol+U single point, 2 runs (48 atoms, 4 k-points, spin-polarised): 36 s to 6.0 min each on 16 vCPUs.", "PBEsol+U search for the lowest filling of the orbitals (48 atoms, 4 k-points, spin-polarised, light settings): 14 min on 16 vCPUs (Intel Xeon).", "Together these used 178 vCPU-hours."]}}